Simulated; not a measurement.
{"material": "amorphous SiO₂/largely crystalline HfO₂ with an oxide layer of 75% Dy and 25% Ge", "family": "dipole layers between amorphous silica and largely crystalline hafnia", "design": {"dopant": "Ge", "codopant": "Dy", "share": 75}, "added_cations_1e14_per_cm2": {"Dy": 5.44, "Ge": 1.81}, "method": "Learned potentials made this structure. NEP89 quenched the two films, and PET-MAD relaxed them, and then, with every mass set to 25 u, melted the middle of the stack at 5000 K, held it at 3200 K for 4.5 ps, cooled it to 1400 K in 9 ps and then to 100 K, and relaxed it. r²SCAN in our DFT code at 500 eV (PAW, Γ point, dipole correction) then relaxed it for up to 12 steps, towards 0.12 eV/Å. Atoms tagged 0 stayed where the potentials put them, and those tagged 2 moved as one body. The undoped stacks' and crystalline oxides' values were calculated beforehand in our DFT code, with the same PAW files. A threshold shift is the vacuum step of a blank, which is the same stack with a layer of HfO₂, less this stack's. The learned potential is poor for open 4f shells, so it melted Y in place of Dy, and only the DFT relaxation tells the two apart. There Dy is trivalent, with its 4f electrons held in the core, so their levels are left out of the gap.", "check_against_measurements": "This method missed its check: for six elements, differences between mean shifts were 0.32 V off, where 0.25 was allowed and predicting no change gives 0.44. That supports a large change's direction, and not its size. The other quantities are unchecked. Measured with Dy alone, in other stacks: about −0.25 V from a 1 nm cap, of which an unknown share reached the interface (Van Elshocht et al., Journal of Vacuum Science and Technology B 27, 209, 2009). No measured shift was compared for Ge.", "limits": "There is no silicon channel, gate metal or fixed charge, and the layer was put at the interface by hand. The potentials have no explicit long-range electrostatics. PET-MAD's energies favour large dipoles more than r²SCAN's do, so it probably exaggerates differences between layers. The slab's free faces can set its gap. The melt's height is fixed by an assumed volume for each oxide, which the added thickness mostly repeats.", "note": "This is one small glass. Its step scatters from glass to glass by 0.6 to 1.2 V, depending on the layer, so only the mean of many is a prediction. A state's shares are as our DFT code divides it among the atoms, and another division would give other shares.", "caution": "Some of these results are doubtful; see the notes after them.", "zero_of_the_shifts": "The blank only adds HfO₂ to HfO₂, which should shift nothing, yet its vacuum step lies 0.26 ± 0.05 V from that of the stack with no layer, for an unknown cause. So the zero of these shifts is unsure by about that much, and those from the blank were mostly more negative than the measured ones.", "threshold_shift_of_all_cells_V": {"mean": -0.312, "standard_error": 0.073, "cells": 125, "mean_from_the_stack_with_no_layer": -0.043}, "r2SCAN": {"vacuum_step_hafnia_less_silica_eV": -1.608, "slab_gap_eV": 4.502, "highest_filled_state_shares": {"O": 0.94, "Si": 0.0, "Hf": 0.04, "Dy": 0.0, "Ge": 0.01}, "lowest_empty_state_shares": {"O": 0.58, "Si": 0.04, "Hf": 0.19, "Dy": 0.08, "Ge": 0.11}, "threshold_shift_V": -0.233, "largest_force_left_eV_per_angstrom": 0.118, "dopants": {"Dy": {"effective_coordination_number": 5.13, "oxygen_bond_angstrom": 2.236, "share_of_its_oxygens_on_Si": 0.66, "share_of_its_oxygens_on_Hf": 0.38}, "Ge": {"effective_coordination_number": 4.39, "oxygen_bond_angstrom": 1.803, "share_of_its_oxygens_on_Si": 0.25, "share_of_its_oxygens_on_Hf": 0.5}}, "Si_O_Si_bridges": 39, "oxygens_on_one_Si": 18, "O_O_bonds": 0}, "structure_from_the_learned_potentials": {"cell_angstrom": [10.5, 10.5, 29.0], "elements": "O Si O Si O O Si Si O Si O Si O O O O Si O O O O Si Si O O O Si O O O O O Si O O O O Si O O O O Si O O Si Si Si O O O Si O O Si O O O O O O Si Si O O O O O Si Si Si Si O Hf O O Hf O O O Hf Hf O O O Hf O Hf O Hf O O Hf O O O O Hf O O O O O Hf Hf O O Hf Hf O O Hf Hf O Hf O O Hf O O O O O O O O Hf O Hf O Hf O O O O O O Hf O O O Hf Hf Hf O Dy O O O O O O Ge Dy Dy O O O O Ge Dy O O Dy Dy", "tags": "001110000111110001010111100110010101011101101011111100110110000000000011112222222112121111212222121111112121222222222121111222211122121211112111111111111111111111111", "positions_angstrom": [[10.264, 2.8, 5.322], [2.263, 7.018, 6.866], [4.762, 8.403, 13.104], [5.907, 9.315, 12.308], [8.405, 4.869, 12.991], [3.798, 2.827, 8.111], [10.419, 5.594, 7.362], [8.931, 3.667, 5.831], [3.517, 6.931, 5.863], [9.36, 3.663, 13.309], [5.077, 1.216, 9.989], [4.198, 2.531, 9.677], [5.162, 5.555, 12.102], [4.141, 5.51, 9.592], [2.628, 7.058, 8.447], [5.298, 7.05, 7.687], [6.586, 6.3, 8.279], [7.302, 8.893, 12.943], [7.691, 7.498, 8.344], [9.129, 7.008, 10.651], [1.378, 5.684, 6.683], [9.592, 8.904, 15.499], [1.123, 4.18, 15.228], [8.893, 2.485, 9.693], [0.051, 0.753, 10.552], [4.754, 1.205, 6.17], [3.985, 2.627, 6.507], [5.906, 9.232, 10.69], [3.166, 7.523, 11.05], [5.816, 10.239, 8.14], [1.142, 0.468, 5.952], [0.747, 2.688, 15.753], [9.658, 3.0, 8.392], [1.07, 8.908, 10.646], [2.437, 2.69, 5.958], [9.648, 0.042, 15.152], [10.167, 6.987, 8.138], [5.356, 5.076, 10.584], [5.298, 3.495, 10.403], [2.696, 9.734, 12.453], [7.506, 3.908, 5.044], [2.086, 5.38, 11.104], [5.111, 10.183, 9.627], [3.308, 9.922, 7.262], [10.032, 2.869, 11.961], [5.055, 7.336, 6.1], [0.19, 9.888, 9.697], [9.063, 7.621, 9.186], [6.606, 5.755, 9.818], [8.202, 0.993, 11.889], [9.273, 9.239, 9.348], [3.453, 9.188, 13.794], [1.452, 8.335, 6.358], [1.031, 9.946, 8.358], [2.826, 6.323, 9.929], [2.764, 2.472, 10.366], [5.306, 8.948, 5.876], [3.802, 10.461, 14.725], [2.464, 5.042, 14.715], [5.923, 6.235, 5.234], [10.247, 4.506, 8.544], [1.723, 9.815, 6.937], [6.281, 4.722, 5.806], [6.855, 5.044, 7.295], [4.933, 3.802, 5.878], [8.547, 2.899, 7.213], [9.44, 5.187, 6.14], [0.447, 2.175, 7.807], [0.943, 2.064, 6.237], [4.836, 10.209, 6.835], [2.626, 9.069, 10.97], [9.307, 1.69, 11.033], [7.403, 1.105, 16.323], [9.384, 1.9, 16.301], [0.736, 6.529, 23.892], [0.731, 8.971, 23.954], [9.485, 2.583, 23.531], [2.481, 6.578, 21.934], [4.231, 6.528, 23.891], [2.482, 1.331, 21.95], [2.482, 7.824, 23.523], [4.253, 3.98, 18.319], [7.7, 5.74, 20.254], [9.482, 9.303, 22.14], [5.802, 0.177, 18.258], [5.984, 2.583, 23.531], [4.303, 0.165, 20.359], [6.042, 1.498, 19.827], [0.341, 8.46, 16.486], [2.563, 6.763, 19.773], [5.979, 6.582, 21.933], [9.468, 5.436, 18.422], [0.735, 5.166, 22.415], [2.482, 4.049, 22.134], [7.733, 8.971, 23.956], [0.733, 3.728, 23.95], [7.735, 0.222, 20.154], [9.482, 7.827, 23.524], [6.152, 2.755, 18.215], [2.785, 8.094, 18.002], [6.124, 8.222, 18.542], [8.861, 2.488, 14.301], [0.698, 2.736, 20.021], [9.596, 6.789, 19.863], [4.233, 10.418, 22.432], [0.65, 0.238, 20.285], [9.485, 6.579, 21.937], [0.785, 4.197, 18.51], [7.734, 10.419, 22.434], [5.984, 4.054, 22.136], [7.734, 1.286, 23.908], [2.483, 2.581, 23.532], [0.733, 10.418, 22.432], [9.486, 4.049, 22.132], [7.736, 5.165, 22.413], [0.736, 1.284, 23.908], [4.231, 8.969, 23.952], [9.502, 1.566, 19.807], [4.234, 1.283, 23.907], [2.595, 5.504, 18.138], [4.215, 5.387, 20.221], [8.896, 8.4, 19.019], [4.279, 2.657, 19.9], [5.984, 9.307, 22.144], [7.736, 3.728, 23.946], [5.983, 1.335, 21.95], [5.982, 7.825, 23.523], [5.558, 0.35, 12.764], [7.633, 9.623, 18.036], [9.467, 0.426, 17.991], [4.232, 5.165, 22.415], [2.482, 9.304, 22.141], [4.185, 7.943, 20.174], [9.484, 1.33, 21.951], [0.855, 7.85, 19.858], [7.731, 6.531, 23.887], [2.624, 0.172, 18.414], [2.462, 1.612, 19.807], [0.849, 5.378, 20.219], [2.422, 2.987, 18.23], [4.232, 3.726, 23.948], [7.786, 4.218, 18.506], [4.267, 9.405, 18.769], [5.852, 6.656, 19.803], [9.678, 7.961, 14.199], [7.706, 0.571, 13.929], [5.989, 5.3, 18.32], [4.713, 3.479, 16.407], [9.621, 2.929, 18.097], [3.284, 2.428, 13.247], [0.623, 5.108, 16.463], [5.926, 2.042, 14.565], [6.278, 2.613, 16.319], [0.743, 9.472, 18.444], [3.393, 6.22, 13.019], [8.145, 8.819, 16.284], [2.766, 7.906, 14.48], [0.331, 4.274, 13.772], [3.543, 9.736, 9.844], [4.478, 1.383, 13.832], [1.79, 3.277, 11.939], [7.784, 3.618, 16.481], [7.832, 2.836, 20.019], [1.931, 6.893, 16.325], [8.544, 7.008, 12.66]]}, "structure_after_r2SCAN": {"cell_angstrom": [10.5, 10.5, 29.0], "elements": "O Si O Si O O Si Si O Si O Si O O O O Si O O O O Si Si O O O Si O O O O O Si O O O O Si O O O O Si O O Si Si Si O O O Si O O Si O O O O O O Si Si O O O O O Si Si Si Si O Hf O O Hf O O O Hf Hf O O O Hf O Hf O Hf O O Hf O O O O Hf O O O O O Hf Hf O O Hf Hf O O Hf Hf O Hf O O Hf O O O O O O O O Hf O Hf O Hf O O O O O O Hf O O O Hf Hf Hf O Dy O O O O O O Ge Dy Dy O O O O Ge Dy O O Dy Dy", "tags": "001110000111110001010111100110010101011101101011111100110110000000000011112222222112121111212222121111112121222222222121111222211122121211112111111111111111111111111", "positions_angstrom": [[10.264, 2.8, 5.322], [2.263, 7.018, 6.866], [4.922, 8.555, 13.033], [6.11, 9.443, 12.284], [8.532, 4.971, 12.953], [3.798, 2.827, 8.111], [10.419, 5.594, 7.362], [8.931, 3.667, 5.831], [3.517, 6.931, 5.863], [9.541, 3.806, 13.251], [5.159, 1.29, 9.974], [4.186, 2.544, 9.684], [5.383, 5.668, 12.102], [4.292, 5.685, 9.616], [2.628, 7.058, 8.447], [5.298, 7.05, 7.687], [6.586, 6.3, 8.279], [7.486, 8.984, 12.938], [7.691, 7.498, 8.344], [9.171, 7.039, 10.651], [1.378, 5.684, 6.683], [9.943, 9.126, 15.394], [1.398, 4.381, 15.097], [8.919, 2.513, 9.716], [0.12, 0.802, 10.522], [4.754, 1.205, 6.17], [3.985, 2.627, 6.507], [6.036, 9.341, 10.675], [3.225, 7.626, 11.038], [5.816, 10.239, 8.14], [1.142, 0.468, 5.952], [1.115, 2.87, 15.593], [9.658, 3.0, 8.392], [1.124, 8.979, 10.677], [2.437, 2.69, 5.958], [10.042, 0.256, 15.056], [10.167, 6.987, 8.138], [5.462, 5.124, 10.6], [5.181, 3.561, 10.481], [2.819, 9.874, 12.424], [7.506, 3.908, 5.044], [2.239, 5.436, 11.096], [5.179, 10.251, 9.634], [3.308, 9.922, 7.262], [10.218, 2.994, 11.917], [5.055, 7.336, 6.1], [0.212, 9.915, 9.708], [9.071, 7.637, 9.179], [6.73, 5.674, 9.778], [8.382, 1.104, 11.973], [9.298, 9.252, 9.366], [3.634, 9.354, 13.733], [1.452, 8.335, 6.358], [1.031, 9.946, 8.358], [2.921, 6.403, 9.928], [2.753, 2.409, 10.369], [5.306, 8.948, 5.876], [4.014, 10.607, 14.676], [2.726, 5.162, 14.527], [5.923, 6.235, 5.234], [10.247, 4.506, 8.544], [1.723, 9.815, 6.937], [6.281, 4.722, 5.806], [6.855, 5.044, 7.295], [4.933, 3.802, 5.878], [8.547, 2.899, 7.213], [9.44, 5.187, 6.14], [0.447, 2.175, 7.807], [0.943, 2.064, 6.237], [4.836, 10.209, 6.835], [2.684, 9.171, 10.964], [9.445, 1.784, 11.054], [7.815, 1.361, 16.337], [9.788, 2.115, 16.193], [1.162, 6.896, 23.753], [1.157, 9.338, 23.815], [9.912, 2.95, 23.392], [2.908, 6.945, 21.794], [4.658, 6.895, 23.752], [2.909, 1.698, 21.81], [2.908, 8.191, 23.384], [4.651, 4.316, 18.201], [8.115, 6.079, 20.112], [9.908, 9.67, 22.001], [6.177, 0.513, 18.137], [6.411, 2.95, 23.392], [4.705, 0.511, 20.22], [6.442, 1.833, 19.7], [0.655, 8.672, 16.411], [2.969, 7.102, 19.639], [6.406, 6.949, 21.794], [9.887, 5.757, 18.3], [1.161, 5.532, 22.276], [2.909, 4.416, 21.995], [8.16, 9.338, 23.816], [1.16, 4.094, 23.811], [8.15, 0.562, 19.997], [9.909, 8.194, 23.385], [6.559, 3.084, 18.107], [3.164, 8.407, 17.859], [6.522, 8.561, 18.404], [9.113, 2.615, 14.251], [1.106, 3.072, 19.91], [10.001, 7.13, 19.724], [4.659, 10.784, 22.292], [1.08, 0.576, 20.144], [9.912, 6.946, 21.798], [1.184, 4.501, 18.41], [8.16, 10.786, 22.295], [6.411, 4.42, 21.997], [8.161, 1.652, 23.769], [2.91, 2.948, 23.393], [1.159, 10.784, 22.293], [9.913, 4.416, 21.993], [8.163, 5.532, 22.274], [1.163, 1.651, 23.769], [4.657, 9.336, 23.813], [9.92, 1.893, 19.672], [4.66, 1.65, 23.768], [2.983, 5.813, 18.013], [4.635, 5.736, 20.075], [9.281, 8.72, 18.876], [4.69, 3.003, 19.776], [6.41, 9.674, 22.005], [8.163, 4.095, 23.807], [6.41, 1.702, 21.81], [6.408, 8.192, 23.384], [5.804, 0.477, 12.756], [8.017, 9.973, 17.91], [9.913, 0.714, 17.874], [4.659, 5.532, 22.276], [2.908, 9.671, 22.002], [4.591, 8.285, 20.036], [9.91, 1.697, 21.812], [1.261, 8.186, 19.716], [8.158, 6.898, 23.747], [3.034, 0.502, 18.276], [2.875, 1.938, 19.67], [1.268, 5.721, 20.093], [2.828, 3.302, 18.107], [4.659, 4.093, 23.809], [8.204, 4.54, 18.36], [4.66, 9.732, 18.633], [6.273, 6.994, 19.657], [9.98, 8.164, 14.108], [7.969, 0.634, 14.0], [6.405, 5.635, 18.185], [5.117, 3.792, 16.306], [10.023, 3.228, 17.963], [3.585, 2.573, 13.202], [0.98, 5.304, 16.36], [6.206, 2.084, 14.612], [6.665, 2.889, 16.236], [1.167, 9.791, 18.3], [3.625, 6.395, 12.954], [8.47, 9.131, 16.141], [2.975, 8.066, 14.427], [0.477, 4.496, 13.721], [3.614, 9.813, 9.839], [4.75, 1.518, 13.809], [1.999, 3.393, 11.976], [8.149, 3.92, 16.344], [8.254, 3.175, 19.887], [2.225, 7.14, 16.255], [8.734, 7.117, 12.687]]}, "notes_on_the_results": {"known_limit": "Where our DFT code holds a lanthanide's 4f shell in the core, it uses pslibrary's PAW files with an added f projector. That projector was set by agreement with VASP, so a repeat in VASP isn't wholly independent. "}, "run_times": ["melt and quench of 2 cells with the learned potential PET-MAD, 64 runs (165 atoms): 2,456 to 5,057 s each on 4 vCPUs (AMD EPYC, Intel Xeon).", "r²SCAN relaxation in our DFT code, 128 runs (165 atoms): 150 to 1,393 s each on 16 vCPUs (AMD EPYC, Intel Xeon).", "HSE06 single point in our DFT code, 3 runs (165 atoms): 461 to 1,679 s each on 16 vCPUs (AMD EPYC, Intel Xeon)."]}